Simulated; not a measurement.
{"material": "amorphous Nd₀.₇Y₀.₃O₁.₅ on 4H-SiC", "family": "amorphous insulators on GaN and silicon carbide", "design": {"channel": "4H-SiC", "host": "Nd", "guest": "Y", "share": 0.3, "nitrogen": 0}, "what": "one periodic stack of amorphous Nd₀.₇Y₀.₃O₁.₅ and 4H-SiC(0001), with two interfaces", "formula": "Nd25Y11C120H24O66Si120", "method": "Quenched from the melt with the learned potential PET-MAD, and partly relaxed in r²SCAN (our DFT code) with the channel's inner planes held. The barriers use this stack's line-up, HSE06 edges for the channel, and dielectric-dependent PBE0 edges for the vibrating glass. The channel is two mirrored halves, whose backs are capped with hydrogen and face each other across a gap.", "check_against_measurements": {"summary": "Barriers for holes were compared with 18 photoemission values from three groups, mostly of simple oxides on GaN. A change of insulator within one group's values was 0.63 eV off, against 1.03 eV for predicting no change, but among the metal oxides alone it was hardly better than predicting no change. Barriers for electrons failed the same check (1.6 eV off, no better than no change), and oxynitrides, the interface's own dipole and the other properties are unchecked.", "properties": {"barrier for holes": {"bar": "missed, with an error in a change of 0.63 eV, where 0.5 was allowed and predicting no change gives 1.03", "least_change_taken_as_resolved": "0.65 eV"}}, "failed": {"barrier for electrons": "an error in a change of 1.63 eV, against a bar of 0.50 and 1.60 for predicting no change"}}, "known_limit": "Against 12 measured cases on GaN and SiC, ten of this method's conduction edges were within about 0.8 eV, as often high as low. MgO's was about 3 eV too low, and that of an oxide of Al and Ti 1.5 eV too high. So a change in the barrier for electrons between insulators was no better than predicting none. Where our DFT code holds a lanthanide's 4f shell in the core, it uses pslibrary's PAW files with an added f projector. That projector was set by agreement with VASP, so a repeat in VASP isn't wholly independent.", "caveats": ["The learned potential treated Nd as La. DFT has Nd with its 4f shell in the core, so the edges leave out any 4f levels.", "By our own rule, a cell is partly crystallised if its cations' strongest Bragg peak is over half a perfect crystal's. Glassy ones have 0.15 to 0.4 of it, and some lie between.", "The hybrid's gaps of these glasses can miss those of real films by about 2 eV either way. Silica's is 9.9 eV against a measured 8.9 (Afanas'ev and Stesmans, 2000), and MgO's barriers on GaN are 2.3 eV for holes and 0.1 for electrons, against a measured 1.2 and 2.8 (Supardan and colleagues, 2019)."], "caution": "Some of these results are doubtful; see the notes after them.", "quench_ps": 13.8, "partly_crystallised": false, "strongest_bragg_peak_of_the_cations": 0.486, "barriers_ev": {"electrons": -0.078, "holes": 2.012}, "r2scan_gap_at_one_k_point_ev": 1.55, "largest_force_left_ev_angstrom": 0.131, "structure_from_learned_potential": {"lattice_angstrom": [[9.228, 5.328, 0.0], [-9.228, 5.328, 0.0], [0.0, 0.0, 46.185]], "sites_fractional": [["Si", 0.0019, 0.501, 0.5941], ["Si", 0.1602, 0.8306, 0.594], ["Si", 0.9956, 0.0, 0.5921], ["Si", 0.1653, 0.3328, 0.5895], ["Si", 0.3338, 0.6729, 0.594], ["Si", 0.3306, 0.1659, 0.5958], ["Si", 0.4977, 0.4982, 0.5948], ["Si", 0.6659, 0.8369, 0.5931], ["Si", 0.5013, 0.0033, 0.5946], ["Si", 0.6709, 0.3369, 0.5936], ["Si", 0.8304, 0.6691, 0.5938], ["Si", 0.835, 0.1681, 0.5941], ["C", 0.1662, 0.6677, 0.5797], ["C", 0.331, 0.9995, 0.5813], ["C", 0.167, 0.1664, 0.5794], ["C", 0.3339, 0.5035, 0.5802], ["C", 0.4994, 0.8365, 0.5797], ["C", 0.4986, 0.3324, 0.5808], ["C", 0.663, 0.6663, 0.5802], ["C", 0.8313, 0.0014, 0.5787], ["C", 0.6676, 0.1683, 0.58], ["C", 0.836, 0.5039, 0.58], ["C", 0.9972, 0.8334, 0.5793], ["C", 0.9991, 0.3345, 0.5792], ["Si", 0.1666, 0.6671, 0.5391], ["Si", 0.3331, 0.0001, 0.5398], ["Si", 0.1672, 0.1666, 0.5386], ["Si", 0.3336, 0.5007, 0.5389], ["Si", 0.4997, 0.8341, 0.5391], ["Si", 0.4996, 0.3329, 0.5396], ["Si", 0.6659, 0.6663, 0.5393], ["Si", 0.8325, 0.0001, 0.5386], ["Si", 0.6666, 0.1666, 0.5393], ["Si", 0.834, 0.5009, 0.5392], ["Si", 0.9993, 0.8328, 0.5389], ["Si", 0.9996, 0.3334, 0.5385], ["C", 0.1667, 0.5, 0.5253], ["C", 0.3333, 0.8333, 0.5253], ["C", 0.1667, 1.0, 0.5253], ["C", 0.3333, 0.3333, 0.5253], ["C", 0.5, 0.6667, 0.5253], ["C", 0.5, 0.1667, 0.5253], ["C", 0.6667, 0.5, 0.5253], ["C", 0.8333, 0.8333, 0.5253], ["C", 0.6667, 1.0, 0.5253], ["C", 0.8333, 0.3333, 0.5253], ["C", 0.0, 0.6667, 0.5253], ["C", 0.0, 0.1667, 0.5253], ["Si", 0.1667, 0.5, 0.4843], ["Si", 0.3333, 0.8333, 0.4843], ["Si", 0.1667, 1.0, 0.4843], ["Si", 0.3333, 0.3333, 0.4843], ["Si", 0.5, 0.6667, 0.4843], ["Si", 0.5, 0.1667, 0.4843], ["Si", 0.6667, 0.5, 0.4843], ["Si", 0.8333, 0.8333, 0.4843], ["Si", 0.6667, 1.0, 0.4843], ["Si", 0.8333, 0.3333, 0.4843], ["Si", 0.0, 0.6667, 0.4843], ["Si", 0.0, 0.1667, 0.4843], ["C", 0.1667, 0.6667, 0.4707], ["C", 0.3333, 0.0, 0.4707], ["C", 0.1667, 0.1667, 0.4707], ["C", 0.3333, 0.5, 0.4707], ["C", 0.5, 0.8333, 0.4707], ["C", 0.5, 0.3333, 0.4707], ["C", 0.6667, 0.6667, 0.4707], ["C", 0.8333, 0.0, 0.4707], ["C", 0.6667, 0.1667, 0.4707], ["C", 0.8333, 0.5, 0.4707], ["C", 0.0, 0.8333, 0.4707], ["C", 0.0, 0.3333, 0.4707], ["Si", 0.1667, 0.6667, 0.4298], ["Si", 0.3333, 0.0, 0.4298], ["Si", 0.1667, 0.1667, 0.4298], ["Si", 0.3333, 0.5, 0.4298], ["Si", 0.5, 0.8333, 0.4298], ["Si", 0.5, 0.3333, 0.4298], ["Si", 0.6667, 0.6667, 0.4298], ["Si", 0.8333, 0.0, 0.4298], ["Si", 0.6667, 0.1667, 0.4298], ["Si", 0.8333, 0.5, 0.4298], ["Si", 0.0, 0.8333, 0.4298], ["Si", 0.0, 0.3333, 0.4298], ["C", 1.0, 0.5, 0.4163], ["C", 0.1667, 0.8333, 0.4163], ["C", 0.0, 0.0, 0.4163], ["C", 0.1667, 0.3333, 0.4163], ["C", 0.3333, 0.6667, 0.4163], ["C", 0.3333, 0.1667, 0.4163], ["C", 0.5, 0.5, 0.4163], ["C", 0.6667, 0.8333, 0.4163], ["C", 0.5, 1.0, 0.4163], ["C", 0.6667, 0.3333, 0.4163], ["C", 0.8333, 0.6667, 0.4163], ["C", 0.8333, 0.1667, 0.4163], ["Si", 1.0, 0.5, 0.3753], ["Si", 0.1667, 0.8333, 0.3753], ["Si", 0.0, 0.0, 0.3753], ["Si", 0.1667, 0.3333, 0.3753], ["Si", 0.3333, 0.6667, 0.3753], ["Si", 0.3333, 0.1667, 0.3753], ["Si", 0.5, 0.5, 0.3753], ["Si", 0.6667, 0.8333, 0.3753], ["Si", 0.5, 1.0, 0.3753], ["Si", 0.6667, 0.3333, 0.3753], ["Si", 0.8333, 0.6667, 0.3753], ["Si", 0.8333, 0.1667, 0.3753], ["C", 0.1667, 0.6667, 0.3616], ["C", 0.3333, 0.0, 0.3616], ["C", 0.1667, 0.1667, 0.3616], ["C", 0.3333, 0.5, 0.3616], ["C", 0.5, 0.8333, 0.3616], ["C", 0.5, 0.3333, 0.3616], ["C", 0.6667, 0.6667, 0.3616], ["C", 0.8333, 0.0, 0.3616], ["C", 0.6667, 0.1667, 0.3616], ["C", 0.8333, 0.5, 0.3616], ["C", 0.0, 0.8333, 0.3616], ["C", 0.0, 0.3333, 0.3616], ["H", 0.1667, 0.6667, 0.3385], ["H", 0.3333, 0.0, 0.3385], ["H", 0.1667, 0.1667, 0.3385], ["H", 0.3333, 0.5, 0.3385], ["H", 0.5, 0.8333, 0.3385], ["H", 0.5, 0.3333, 0.3385], ["H", 0.6667, 0.6667, 0.3385], ["H", 0.8333, 0.0, 0.3385], ["H", 0.6667, 0.1667, 0.3385], ["H", 0.8333, 0.5, 0.3385], ["H", 0.0, 0.8333, 0.3385], ["H", 0.0, 0.3333, 0.3385], ["Si", 0.9988, 0.5073, 0.0001], ["Si", 0.1658, 0.8365, 0.0003], ["Si", 0.9958, 0.9966, 0.9992], ["Si", 0.1674, 0.3326, 0.9986], ["Si", 0.3308, 0.6674, 0.999], ["Si", 0.337, 0.1694, 0.9996], ["Si", 0.5015, 0.4981, 0.9984], ["Si", 0.6652, 0.8344, 0.9986], ["Si", 0.5034, 0.0037, 0.9983], ["Si", 0.6711, 0.3373, 0.0008], ["Si", 0.8327, 0.6671, 0.0041], ["Si", 0.8373, 0.1719, 0.9979], ["C", 0.1675, 0.6704, 0.0137], ["C", 0.3356, 0.0018, 0.0131], ["C", 0.1656, 0.165, 0.0127], ["C", 0.3344, 0.5007, 0.0124], ["C", 0.4991, 0.8343, 0.0127], ["C", 0.5017, 0.3348, 0.0139], ["C", 0.6646, 0.6679, 0.0133], ["C", 0.8322, 0.0014, 0.0126], ["C", 0.6691, 0.1681, 0.0131], ["C", 0.834, 0.5021, 0.0156], ["C", 0.0002, 0.8351, 0.0146], ["C", 0.0024, 0.3383, 0.0125], ["Si", 0.1672, 0.6673, 0.0544], ["Si", 0.3342, 0.0004, 0.0541], ["Si", 0.1663, 0.1664, 0.0539], ["Si", 0.3334, 0.5, 0.0537], ["Si", 0.4998, 0.8337, 0.0539], ["Si", 0.4999, 0.3335, 0.0544], ["Si", 0.6661, 0.6668, 0.0545], ["Si", 0.833, 0.0005, 0.0538], ["Si", 0.667, 0.1663, 0.054], ["Si", 0.8335, 0.5003, 0.0556], ["Si", 1.0, 0.8337, 0.0551], ["Si", 0.0004, 0.334, 0.0538], ["C", 0.1667, 0.5, 0.068], ["C", 0.3333, 0.8333, 0.068], ["C", 0.1667, 1.0, 0.068], ["C", 0.3333, 0.3333, 0.068], ["C", 0.5, 0.6667, 0.068], ["C", 0.5, 0.1667, 0.068], ["C", 0.6667, 0.5, 0.068], ["C", 0.8333, 0.8333, 0.068], ["C", 0.6667, 1.0, 0.068], ["C", 0.8333, 0.3333, 0.068], ["C", 0.0, 0.6667, 0.068], ["C", 0.0, 0.1667, 0.068], ["Si", 0.1667, 0.5, 0.109], ["Si", 0.3333, 0.8333, 0.109], ["Si", 0.1667, 1.0, 0.109], ["Si", 0.3333, 0.3333, 0.109], ["Si", 0.5, 0.6667, 0.109], ["Si", 0.5, 0.1667, 0.109], ["Si", 0.6667, 0.5, 0.109], ["Si", 0.8333, 0.8333, 0.109], ["Si", 0.6667, 1.0, 0.109], ["Si", 0.8333, 0.3333, 0.109], ["Si", 0.0, 0.6667, 0.109], ["Si", 0.0, 0.1667, 0.109], ["C", 0.1667, 0.6667, 0.1227], ["C", 0.3333, 0.0, 0.1227], ["C", 0.1667, 0.1667, 0.1227], ["C", 0.3333, 0.5, 0.1227], ["C", 0.5, 0.8333, 0.1227], ["C", 0.5, 0.3333, 0.1227], ["C", 0.6667, 0.6667, 0.1227], ["C", 0.8333, 0.0, 0.1227], ["C", 0.6667, 0.1667, 0.1227], ["C", 0.8333, 0.5, 0.1227], ["C", 0.0, 0.8333, 0.1227], ["C", 0.0, 0.3333, 0.1227], ["Si", 0.1667, 0.6667, 0.1636], ["Si", 0.3333, 0.0, 0.1636], ["Si", 0.1667, 0.1667, 0.1636], ["Si", 0.3333, 0.5, 0.1636], ["Si", 0.5, 0.8333, 0.1636], ["Si", 0.5, 0.3333, 0.1636], ["Si", 0.6667, 0.6667, 0.1636], ["Si", 0.8333, 0.0, 0.1636], ["Si", 0.6667, 0.1667, 0.1636], ["Si", 0.8333, 0.5, 0.1636], ["Si", 0.0, 0.8333, 0.1636], ["Si", 0.0, 0.3333, 0.1636], ["C", 1.0, 0.5, 0.1771], ["C", 0.1667, 0.8333, 0.1771], ["C", 0.0, 0.0, 0.1771], ["C", 0.1667, 0.3333, 0.1771], ["C", 0.3333, 0.6667, 0.1771], ["C", 0.3333, 0.1667, 0.1771], ["C", 0.5, 0.5, 0.1771], ["C", 0.6667, 0.8333, 0.1771], ["C", 0.5, 1.0, 0.1771], ["C", 0.6667, 0.3333, 0.1771], ["C", 0.8333, 0.6667, 0.1771], ["C", 0.8333, 0.1667, 0.1771], ["Si", 1.0, 0.5, 0.2181], ["Si", 0.1667, 0.8333, 0.2181], ["Si", 0.0, 0.0, 0.2181], ["Si", 0.1667, 0.3333, 0.2181], ["Si", 0.3333, 0.6667, 0.2181], ["Si", 0.3333, 0.1667, 0.2181], ["Si", 0.5, 0.5, 0.2181], ["Si", 0.6667, 0.8333, 0.2181], ["Si", 0.5, 1.0, 0.2181], ["Si", 0.6667, 0.3333, 0.2181], ["Si", 0.8333, 0.6667, 0.2181], ["Si", 0.8333, 0.1667, 0.2181], ["C", 0.1667, 0.6667, 0.2317], ["C", 0.3333, 0.0, 0.2317], ["C", 0.1667, 0.1667, 0.2317], ["C", 0.3333, 0.5, 0.2317], ["C", 0.5, 0.8333, 0.2317], ["C", 0.5, 0.3333, 0.2317], ["C", 0.6667, 0.6667, 0.2317], ["C", 0.8333, 0.0, 0.2317], ["C", 0.6667, 0.1667, 0.2317], ["C", 0.8333, 0.5, 0.2317], ["C", 0.0, 0.8333, 0.2317], ["C", 0.0, 0.3333, 0.2317], ["H", 0.1667, 0.6667, 0.2549], ["H", 0.3333, 0.0, 0.2549], ["H", 0.1667, 0.1667, 0.2549], ["H", 0.3333, 0.5, 0.2549], ["H", 0.5, 0.8333, 0.2549], ["H", 0.5, 0.3333, 0.2549], ["H", 0.6667, 0.6667, 0.2549], ["H", 0.8333, 0.0, 0.2549], ["H", 0.6667, 0.1667, 0.2549], ["H", 0.8333, 0.5, 0.2549], ["H", 0.0, 0.8333, 0.2549], ["H", 0.0, 0.3333, 0.2549], ["O", 0.4773, 0.8318, 0.9119], ["Nd", 0.3186, 0.8504, 0.6636], ["O", 0.1026, 0.664, 0.7849], ["O", 0.1538, 0.8402, 0.9652], ["O", 0.4859, 0.4925, 0.6302], ["O", 0.2919, 0.5095, 0.9077], ["Nd", 0.4112, 0.6844, 0.7225], ["Nd", 0.5366, 0.1079, 0.7326], ["O", 0.6263, 0.1558, 0.6862], ["O", 0.9869, 0.9752, 0.964], ["O", 0.6829, 0.3467, 0.6284], ["O", 0.8657, 0.6185, 0.8421], ["O", 0.3206, 0.1233, 0.7], ["O", 0.0032, 0.2114, 0.8965], ["O", 0.7275, 0.0421, 0.7415], ["Y", 0.9274, 0.7255, 0.7983], ["O", 0.1252, 0.8954, 0.8222], ["Y", 0.6976, 0.0133, 0.9316], ["O", 0.1887, 0.4772, 0.7431], ["Nd", 0.07, 0.6169, 0.732], ["O", 0.167, 0.3245, 0.9632], ["Nd", 0.1217, 0.1077, 0.7988], ["O", 0.8521, 0.4064, 0.7404], ["O", 0.9936, 0.0055, 0.6264], ["O", 0.777, 0.0455, 0.8466], ["O", 0.3221, 0.8527, 0.7349], ["O", 0.5086, 0.0065, 0.9626], ["Nd", 0.5151, 0.5993, 0.797], ["O", 0.1575, 0.1511, 0.8499], ["O", 0.5103, 0.5, 0.9633], ["O", 0.1428, 0.8148, 0.6293], ["Y", 0.9362, 0.0058, 0.8742], ["Nd", 0.0943, 0.7136, 0.8634], ["O", 0.0305, 0.9007, 0.9005], ["O", 0.5103, 0.8182, 0.6827], ["Y", 0.7161, 0.5219, 0.7355], ["O", 0.0817, 0.8164, 0.6886], ["Nd", 0.2077, 0.4514, 0.6553], ["O", 0.0121, 0.4983, 0.6292], ["O", 0.8341, 0.2997, 0.812], ["O", 0.5255, 0.6099, 0.8486], ["Nd", 0.2624, 0.4003, 0.8642], ["Nd", 0.1607, 0.1201, 0.9327], ["O", 0.8234, 0.9296, 0.685], ["Y", 0.6561, 0.3225, 0.7987], ["Nd", 0.9235, 0.7049, 0.936], ["O", 0.2702, 0.0578, 0.7708], ["Nd", 0.7436, 0.0442, 0.7954], ["O", 0.6558, 0.8271, 0.9632], ["O", 0.1591, 0.6031, 0.6845], ["O", 0.9916, 0.5281, 0.9655], ["O", 0.8711, 0.9006, 0.7903], ["Nd", 0.5565, 0.2821, 0.9282], ["O", 0.3465, 0.1755, 0.9645], ["Nd", 0.8178, 0.8815, 0.7355], ["O", 0.1089, 0.2633, 0.6884], ["Y", 0.6521, 0.5086, 0.8653], ["O", 0.0842, 0.4806, 0.8506], ["Y", 0.9508, 0.6221, 0.6587], ["Y", 0.1678, 0.9465, 0.7306], ["O", 0.3375, 0.0539, 0.91], ["O", 0.7497, 0.5211, 0.9065], ["O", 0.846, 0.1765, 0.9628], ["O", 0.6658, 0.845, 0.6281], ["O", 0.5558, 0.0996, 0.7845], ["O", 0.6752, 0.1692, 0.9018], ["O", 0.9407, 0.7425, 0.7458], ["Nd", 0.0839, 0.4406, 0.7986], ["O", 0.0615, 0.0766, 0.7321], ["O", 0.506, 0.0053, 0.6301], ["O", 0.9881, 0.2125, 0.777], ["O", 0.5961, 0.297, 0.8434], ["O", 0.1064, 0.6722, 0.9119], ["Nd", 0.0733, 0.4297, 0.9319], ["O", 0.5071, 0.8069, 0.8003], ["Nd", 0.5273, 0.2874, 0.6635], ["Y", 0.6981, 0.0254, 0.6599], ["O", 0.7458, 0.5426, 0.6871], ["O", 0.5244, 0.3204, 0.7424], ["O", 0.7029, 0.5409, 0.7868], ["O", 0.3224, 0.1633, 0.6312], ["O", 0.3326, 0.6768, 0.6292], ["Nd", 0.6372, 0.6779, 0.6633], ["O", 0.2842, 0.4001, 0.8066], ["O", 0.8464, 0.1731, 0.6287], ["O", 0.3221, 0.6667, 0.9632], ["O", 0.4056, 0.4956, 0.6912], ["Nd", 0.3247, 0.8878, 0.797], ["O", 0.692, 0.3564, 0.9666], ["O", 0.5971, 0.6549, 0.742], ["O", 0.3534, 0.8826, 0.8501], ["Nd", 0.5475, 0.8395, 0.8639], ["Y", 0.4779, 0.6443, 0.9349], ["Nd", 0.0768, 0.035, 0.6692], ["O", 0.8245, 0.6729, 0.6292], ["Nd", 0.8294, 0.2772, 0.8637], ["O", 0.4327, 0.3381, 0.8856], ["Y", 0.3133, 0.8594, 0.9332], ["Nd", 0.305, 0.3089, 0.7257], ["O", 0.7339, 0.8761, 0.8976], ["Nd", 0.9528, 0.2466, 0.7281], ["Nd", 0.3555, 0.1095, 0.8628]]}, "structure_after_r2scan": {"lattice_angstrom": [[9.228, 5.328, 0.0], [-9.228, 5.328, 0.0], [0.0, 0.0, 46.185]], "sites_fractional": [["Si", 0.0032, 0.5002, 0.5942], ["Si", 0.1619, 0.832, 0.5952], ["Si", 0.9944, 0.0001, 0.5931], ["Si", 0.1636, 0.3305, 0.5841], ["Si", 0.3311, 0.6678, 0.5941], ["Si", 0.3327, 0.1658, 0.5962], ["Si", 0.4964, 0.496, 0.5946], ["Si", 0.6645, 0.8317, 0.5934], ["Si", 0.4993, 0.0004, 0.596], ["Si", 0.6719, 0.3375, 0.5941], ["Si", 0.8312, 0.6682, 0.5939], ["Si", 0.8301, 0.163, 0.5946], ["C", 0.1662, 0.6677, 0.5801], ["C", 0.3313, 0.9992, 0.5818], ["C", 0.1671, 0.1649, 0.5798], ["C", 0.3319, 0.5001, 0.5799], ["C", 0.4982, 0.8336, 0.5806], ["C", 0.4994, 0.3318, 0.5811], ["C", 0.6625, 0.6634, 0.5803], ["C", 0.8297, 0.9987, 0.5792], ["C", 0.6654, 0.1667, 0.5808], ["C", 0.837, 0.5033, 0.5802], ["C", 0.998, 0.8342, 0.5803], ["C", 0.9966, 0.3309, 0.5797], ["Si", 0.1665, 0.6678, 0.5394], ["Si", 0.3336, 1.0, 0.5401], ["Si", 0.1672, 0.1655, 0.5381], ["Si", 0.3338, 0.5007, 0.538], ["Si", 0.4994, 0.8342, 0.5395], ["Si", 0.5003, 0.3326, 0.5397], ["Si", 0.6663, 0.6657, 0.5393], ["Si", 0.8317, 0.999, 0.539], ["Si", 0.6655, 0.1656, 0.5397], ["Si", 0.8344, 0.5013, 0.5393], ["Si", 0.9992, 0.8329, 0.5394], ["Si", 0.9984, 0.3327, 0.538], ["C", 0.1667, 0.5, 0.5253], ["C", 0.3333, 0.8333, 0.5253], ["C", 0.1667, 1.0, 0.5253], ["C", 0.3333, 0.3333, 0.5253], ["C", 0.5, 0.6667, 0.5253], ["C", 0.5, 0.1667, 0.5253], ["C", 0.6667, 0.5, 0.5253], ["C", 0.8333, 0.8333, 0.5253], ["C", 0.6667, 1.0, 0.5253], ["C", 0.8333, 0.3333, 0.5253], ["C", 0.0, 0.6667, 0.5253], ["C", 0.0, 0.1667, 0.5253], ["Si", 0.1667, 0.5, 0.4843], ["Si", 0.3333, 0.8333, 0.4843], ["Si", 0.1667, 1.0, 0.4843], ["Si", 0.3333, 0.3333, 0.4843], ["Si", 0.5, 0.6667, 0.4843], ["Si", 0.5, 0.1667, 0.4843], ["Si", 0.6667, 0.5, 0.4843], ["Si", 0.8333, 0.8333, 0.4843], ["Si", 0.6667, 1.0, 0.4843], ["Si", 0.8333, 0.3333, 0.4843], ["Si", 0.0, 0.6667, 0.4843], ["Si", 0.0, 0.1667, 0.4843], ["C", 0.1667, 0.6667, 0.4707], ["C", 0.3333, 0.0, 0.4707], ["C", 0.1667, 0.1667, 0.4707], ["C", 0.3333, 0.5, 0.4707], ["C", 0.5, 0.8333, 0.4707], ["C", 0.5, 0.3333, 0.4707], ["C", 0.6667, 0.6667, 0.4707], ["C", 0.8333, 0.0, 0.4707], ["C", 0.6667, 0.1667, 0.4707], ["C", 0.8333, 0.5, 0.4707], ["C", 0.0, 0.8333, 0.4707], ["C", 0.0, 0.3333, 0.4707], ["Si", 0.1667, 0.6667, 0.4298], ["Si", 0.3333, 0.0, 0.4298], ["Si", 0.1667, 0.1667, 0.4298], ["Si", 0.3333, 0.5, 0.4298], ["Si", 0.5, 0.8333, 0.4298], ["Si", 0.5, 0.3333, 0.4298], ["Si", 0.6667, 0.6667, 0.4298], ["Si", 0.8333, 0.0, 0.4298], ["Si", 0.6667, 0.1667, 0.4298], ["Si", 0.8333, 0.5, 0.4298], ["Si", 0.0, 0.8333, 0.4298], ["Si", 0.0, 0.3333, 0.4298], ["C", 1.0, 0.5, 0.4163], ["C", 0.1667, 0.8333, 0.4163], ["C", 0.0, 0.0, 0.4163], ["C", 0.1667, 0.3333, 0.4163], ["C", 0.3333, 0.6667, 0.4163], ["C", 0.3333, 0.1667, 0.4163], ["C", 0.5, 0.5, 0.4163], ["C", 0.6667, 0.8333, 0.4163], ["C", 0.5, 1.0, 0.4163], ["C", 0.6667, 0.3333, 0.4163], ["C", 0.8333, 0.6667, 0.4163], ["C", 0.8333, 0.1667, 0.4163], ["Si", 1.0, 0.5, 0.3753], ["Si", 0.1667, 0.8333, 0.3753], ["Si", 0.0, 0.0, 0.3753], ["Si", 0.1667, 0.3333, 0.3753], ["Si", 0.3333, 0.6667, 0.3753], ["Si", 0.3333, 0.1667, 0.3753], ["Si", 0.5, 0.5, 0.3753], ["Si", 0.6667, 0.8333, 0.3753], ["Si", 0.5, 1.0, 0.3753], ["Si", 0.6667, 0.3333, 0.3753], ["Si", 0.8333, 0.6667, 0.3753], ["Si", 0.8333, 0.1667, 0.3753], ["C", 0.1667, 0.6667, 0.3616], ["C", 0.3333, 0.0, 0.3616], ["C", 0.1667, 0.1667, 0.3616], ["C", 0.3333, 0.5, 0.3616], ["C", 0.5, 0.8333, 0.3616], ["C", 0.5, 0.3333, 0.3616], ["C", 0.6667, 0.6667, 0.3616], ["C", 0.8333, 0.0, 0.3616], ["C", 0.6667, 0.1667, 0.3616], ["C", 0.8333, 0.5, 0.3616], ["C", 0.0, 0.8333, 0.3616], ["C", 0.0, 0.3333, 0.3616], ["H", 0.1667, 0.6667, 0.3385], ["H", 0.3333, 0.0, 0.3385], ["H", 0.1667, 0.1667, 0.3385], ["H", 0.3333, 0.5, 0.3385], ["H", 0.5, 0.8333, 0.3385], ["H", 0.5, 0.3333, 0.3385], ["H", 0.6667, 0.6667, 0.3385], ["H", 0.8333, 0.0, 0.3385], ["H", 0.6667, 0.1667, 0.3385], ["H", 0.8333, 0.5, 0.3385], ["H", 0.0, 0.8333, 0.3385], ["H", 0.0, 0.3333, 0.3385], ["Si", 0.0016, 0.5044, 0.9989], ["Si", 0.1677, 0.8342, 0.9996], ["Si", 0.995, 0.9949, 0.9989], ["Si", 0.1679, 0.3301, 0.9984], ["Si", 0.3324, 0.6654, 0.9986], ["Si", 0.3392, 0.169, 0.9992], ["Si", 0.5006, 0.4959, 0.9986], ["Si", 0.6658, 0.8346, 0.9984], ["Si", 0.5035, 0.002, 0.9979], ["Si", 0.6697, 0.3356, 0.0004], ["Si", 0.8323, 0.6655, 0.0093], ["Si", 0.8377, 0.1704, 0.9977], ["C", 0.1683, 0.6683, 0.0131], ["C", 0.3357, 0.0003, 0.0126], ["C", 0.1663, 0.1629, 0.0123], ["C", 0.3343, 0.4989, 0.0123], ["C", 0.4995, 0.833, 0.0125], ["C", 0.5023, 0.3341, 0.0139], ["C", 0.6652, 0.6671, 0.0131], ["C", 0.8325, 0.0003, 0.0126], ["C", 0.6693, 0.1673, 0.0126], ["C", 0.8358, 0.5005, 0.0149], ["C", 0.0008, 0.833, 0.0142], ["C", 0.0029, 0.3363, 0.0122], ["Si", 0.1677, 0.6669, 0.054], ["Si", 0.3344, 0.9999, 0.0538], ["Si", 0.1664, 0.1662, 0.0536], ["Si", 0.3329, 0.4992, 0.0536], ["Si", 0.4998, 0.8338, 0.0536], ["Si", 0.4995, 0.3328, 0.0543], ["Si", 0.6654, 0.6667, 0.0551], ["Si", 0.8329, 0.0008, 0.0537], ["Si", 0.6666, 0.1658, 0.0537], ["Si", 0.8339, 0.4993, 0.0557], ["Si", 0.0008, 0.8339, 0.0555], ["Si", 0.0008, 0.3339, 0.0535], ["C", 0.1667, 0.5, 0.068], ["C", 0.3333, 0.8333, 0.068], ["C", 0.1667, 1.0, 0.068], ["C", 0.3333, 0.3333, 0.068], ["C", 0.5, 0.6667, 0.068], ["C", 0.5, 0.1667, 0.068], ["C", 0.6667, 0.5, 0.068], ["C", 0.8333, 0.8333, 0.068], ["C", 0.6667, 1.0, 0.068], ["C", 0.8333, 0.3333, 0.068], ["C", 0.0, 0.6667, 0.068], ["C", 0.0, 0.1667, 0.068], ["Si", 0.1667, 0.5, 0.109], ["Si", 0.3333, 0.8333, 0.109], ["Si", 0.1667, 1.0, 0.109], ["Si", 0.3333, 0.3333, 0.109], ["Si", 0.5, 0.6667, 0.109], ["Si", 0.5, 0.1667, 0.109], ["Si", 0.6667, 0.5, 0.109], ["Si", 0.8333, 0.8333, 0.109], ["Si", 0.6667, 1.0, 0.109], ["Si", 0.8333, 0.3333, 0.109], ["Si", 0.0, 0.6667, 0.109], ["Si", 0.0, 0.1667, 0.109], ["C", 0.1667, 0.6667, 0.1227], ["C", 0.3333, 0.0, 0.1227], ["C", 0.1667, 0.1667, 0.1227], ["C", 0.3333, 0.5, 0.1227], ["C", 0.5, 0.8333, 0.1227], ["C", 0.5, 0.3333, 0.1227], ["C", 0.6667, 0.6667, 0.1227], ["C", 0.8333, 0.0, 0.1227], ["C", 0.6667, 0.1667, 0.1227], ["C", 0.8333, 0.5, 0.1227], ["C", 0.0, 0.8333, 0.1227], ["C", 0.0, 0.3333, 0.1227], ["Si", 0.1667, 0.6667, 0.1636], ["Si", 0.3333, 0.0, 0.1636], ["Si", 0.1667, 0.1667, 0.1636], ["Si", 0.3333, 0.5, 0.1636], ["Si", 0.5, 0.8333, 0.1636], ["Si", 0.5, 0.3333, 0.1636], ["Si", 0.6667, 0.6667, 0.1636], ["Si", 0.8333, 0.0, 0.1636], ["Si", 0.6667, 0.1667, 0.1636], ["Si", 0.8333, 0.5, 0.1636], ["Si", 0.0, 0.8333, 0.1636], ["Si", 0.0, 0.3333, 0.1636], ["C", 1.0, 0.5, 0.1771], ["C", 0.1667, 0.8333, 0.1771], ["C", 0.0, 0.0, 0.1771], ["C", 0.1667, 0.3333, 0.1771], ["C", 0.3333, 0.6667, 0.1771], ["C", 0.3333, 0.1667, 0.1771], ["C", 0.5, 0.5, 0.1771], ["C", 0.6667, 0.8333, 0.1771], ["C", 0.5, 1.0, 0.1771], ["C", 0.6667, 0.3333, 0.1771], ["C", 0.8333, 0.6667, 0.1771], ["C", 0.8333, 0.1667, 0.1771], ["Si", 1.0, 0.5, 0.2181], ["Si", 0.1667, 0.8333, 0.2181], ["Si", 0.0, 0.0, 0.2181], ["Si", 0.1667, 0.3333, 0.2181], ["Si", 0.3333, 0.6667, 0.2181], ["Si", 0.3333, 0.1667, 0.2181], ["Si", 0.5, 0.5, 0.2181], ["Si", 0.6667, 0.8333, 0.2181], ["Si", 0.5, 1.0, 0.2181], ["Si", 0.6667, 0.3333, 0.2181], ["Si", 0.8333, 0.6667, 0.2181], ["Si", 0.8333, 0.1667, 0.2181], ["C", 0.1667, 0.6667, 0.2317], ["C", 0.3333, 0.0, 0.2317], ["C", 0.1667, 0.1667, 0.2317], ["C", 0.3333, 0.5, 0.2317], ["C", 0.5, 0.8333, 0.2317], ["C", 0.5, 0.3333, 0.2317], ["C", 0.6667, 0.6667, 0.2317], ["C", 0.8333, 0.0, 0.2317], ["C", 0.6667, 0.1667, 0.2317], ["C", 0.8333, 0.5, 0.2317], ["C", 0.0, 0.8333, 0.2317], ["C", 0.0, 0.3333, 0.2317], ["H", 0.1667, 0.6667, 0.2549], ["H", 0.3333, 0.0, 0.2549], ["H", 0.1667, 0.1667, 0.2549], ["H", 0.3333, 0.5, 0.2549], ["H", 0.5, 0.8333, 0.2549], ["H", 0.5, 0.3333, 0.2549], ["H", 0.6667, 0.6667, 0.2549], ["H", 0.8333, 0.0, 0.2549], ["H", 0.6667, 0.1667, 0.2549], ["H", 0.8333, 0.5, 0.2549], ["H", 0.0, 0.8333, 0.2549], ["H", 0.0, 0.3333, 0.2549], ["O", 0.4837, 0.8304, 0.9104], ["Nd", 0.3127, 0.8048, 0.6635], ["O", 0.1138, 0.6273, 0.7835], ["O", 0.1543, 0.8361, 0.9644], ["O", 0.4743, 0.4894, 0.6298], ["O", 0.2975, 0.5087, 0.9057], ["Nd", 0.4122, 0.6448, 0.7213], ["Nd", 0.5423, 0.0631, 0.7321], ["O", 0.6336, 0.1244, 0.6866], ["O", 0.983, 0.9662, 0.9642], ["O", 0.6895, 0.3567, 0.629], ["O", 0.8684, 0.5623, 0.8424], ["O", 0.319, 0.0783, 0.6982], ["O", 0.0515, 0.2031, 0.899], ["O", 0.7395, 0.0123, 0.7412], ["Y", 0.9274, 0.6772, 0.7976], ["O", 0.1178, 0.848, 0.8219], ["Y", 0.698, 0.0112, 0.9314], ["O", 0.1905, 0.4338, 0.7433], ["Nd", 0.0813, 0.583, 0.7311], ["O", 0.1678, 0.3185, 0.9629], ["Nd", 0.1088, 0.0505, 0.7986], ["O", 0.868, 0.3775, 0.7337], ["O", 0.9973, 0.018, 0.6275], ["O", 0.7836, 0.0363, 0.8457], ["O", 0.3329, 0.8203, 0.7348], ["O", 0.5078, 0.0024, 0.962], ["Nd", 0.531, 0.5882, 0.7991], ["O", 0.1616, 0.1245, 0.847], ["O", 0.5113, 0.5021, 0.9637], ["O", 0.1497, 0.8218, 0.6308], ["Y", 0.9467, 0.999, 0.8752], ["Nd", 0.1041, 0.6734, 0.8608], ["O", 0.0362, 0.8924, 0.9016], ["O", 0.521, 0.7895, 0.683], ["Y", 0.717, 0.4855, 0.7341], ["O", 0.0829, 0.7592, 0.6894], ["Nd", 0.2403, 0.4269, 0.6569], ["O", 0.0138, 0.4917, 0.6292], ["O", 0.8292, 0.2749, 0.8068], ["O", 0.5522, 0.6057, 0.8495], ["Nd", 0.2635, 0.3744, 0.8649], ["Nd", 0.1621, 0.1046, 0.9339], ["O", 0.8337, 0.8867, 0.6849], ["Y", 0.637, 0.28, 0.797], ["Nd", 0.9341, 0.6914, 0.9332], ["O", 0.2676, 0.0144, 0.7715], ["Nd", 0.7496, 0.0217, 0.7947], ["O", 0.6554, 0.8255, 0.963], ["O", 0.2068, 0.574, 0.6878], ["O", 0.996, 0.5203, 0.964], ["O", 0.8684, 0.8582, 0.7902], ["Nd", 0.559, 0.2732, 0.9281], ["O", 0.3553, 0.179, 0.9641], ["Nd", 0.8222, 0.8479, 0.7359], ["O", 0.1171, 0.225, 0.6871], ["Y", 0.6519, 0.4818, 0.8655], ["O", 0.0772, 0.4422, 0.8498], ["Y", 0.9223, 0.5823, 0.6576], ["Y", 0.1701, 0.9065, 0.7306], ["O", 0.3452, 0.045, 0.9109], ["O", 0.7312, 0.5196, 0.9083], ["O", 0.8475, 0.1735, 0.9625], ["O", 0.664, 0.8286, 0.6286], ["O", 0.5555, 0.0594, 0.783], ["O", 0.7066, 0.1922, 0.9029], ["O", 0.9435, 0.7033, 0.7453], ["Nd", 0.0907, 0.405, 0.7975], ["O", 0.0693, 0.0414, 0.7321], ["O", 0.5001, 0.9992, 0.632], ["O", 0.9971, 0.1757, 0.7779], ["O", 0.5906, 0.2563, 0.8428], ["O", 0.1027, 0.6542, 0.9098], ["Nd", 0.0785, 0.4134, 0.9308], ["O", 0.5229, 0.7931, 0.8036], ["Nd", 0.531, 0.2404, 0.6633], ["Y", 0.7092, 0.0001, 0.6604], ["O", 0.7238, 0.5008, 0.6855], ["O", 0.5291, 0.2777, 0.7414], ["O", 0.6994, 0.504, 0.786], ["O", 0.3255, 0.167, 0.6317], ["O", 0.3244, 0.6549, 0.6292], ["Nd", 0.6369, 0.6541, 0.6633], ["O", 0.3036, 0.4102, 0.8102], ["O", 0.8337, 0.1635, 0.6293], ["O", 0.3265, 0.6632, 0.9626], ["O", 0.4142, 0.4589, 0.691], ["Nd", 0.3298, 0.854, 0.7972], ["O", 0.6925, 0.3604, 0.9664], ["O", 0.6044, 0.6274, 0.7412], ["O", 0.3558, 0.8588, 0.8494], ["Nd", 0.5604, 0.8265, 0.8631], ["Y", 0.4835, 0.6402, 0.9339], ["Nd", 0.0807, 0.9946, 0.668], ["O", 0.8266, 0.6712, 0.6298], ["Nd", 0.8209, 0.266, 0.8583], ["O", 0.4338, 0.316, 0.884], ["Y", 0.315, 0.8462, 0.9327], ["Nd", 0.3082, 0.2655, 0.7237], ["O", 0.7441, 0.8838, 0.8978], ["Nd", 0.9664, 0.2154, 0.7285], ["Nd", 0.3508, 0.0824, 0.8637]]}, "definitions": "The barrier for holes is the channel's valence edge less the insulator's, and that for electrons is the insulator's conduction edge less the channel's. By our own rule, the glass's valence edge passes over one filled level for every 20 anions, which in oxides usually puts it 0.2 to 0.7 eV under the highest, and with nitrogen can put it further. Its conduction edge passes over up to as many empty levels that are spread over fewer than ten atoms.", "notes_on_the_results": {"caveats": ["Half or more of this design's stacks partly crystallised, so its mean barriers aren't those of a wholly amorphous insulator."]}, "run_times": ["r²SCAN and HSE06 on the channel's crystal in our DFT code (8 atoms): 8 s on 16 vCPUs (Intel Xeon).", "melt, quench and vibrations of the glass with PET-MAD, 6 runs (100 atoms): 1,674 to 1,857 s each on 4 vCPUs (AMD EPYC).", "r²SCAN relaxation of the glass in our DFT code, 6 runs (100 atoms): 216 to 1,035 s each on 16 vCPUs (Intel Xeon).", "levels of the glass in our DFT code, once with HSE06 and twice with dielectric-dependent PBE0, 6 runs (100 atoms): 353 to 1,358 s each on 16 vCPUs (Intel Xeon).", "melt and quench of the insulator on the channel with PET-MAD, 10 runs (270 atoms): 1,074 to 1,555 s each on 16 vCPUs (AMD EPYC).", "r²SCAN relaxation of the stack in our DFT code, 10 runs (366 atoms): 333 to 855 s each on 16 vCPUs (Intel Xeon)."]}